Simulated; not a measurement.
{"formula": "BiInO3", "space_group": "Pna2_1", "property": "point defect", "of": {"defect": "Sn on Bi's site"}, "method": {"name": "DD-RSH-CAM supercell at one k-point, with the atoms held where r²SCAN left them after a search in PBEsol, and corrected for its size", "program": "VASP 6.6.1, with our DFT code for the band gap and the permittivities, and pydefect 0.10.1 for the correction", "known_error": "Seventeen donors' levels were 0.19 eV from measured ones on average, but the six deeper than 0.1 eV were 0.4 off and the worst 1.7."}, "notes": ["Charges from +1 to −1 were calculated, in a supercell of 80 atoms whose images lie 11.2 Å apart. There, at one mean-value k-point, away from Γ, VASP relaxed seven defect structures with PBEsol, and then, with r²SCAN, the best at each charge that the defect held. A relaxation stops, often at its first step in the second functional, once it is predicted to gain under 4 meV more in the first or 8 meV in the second, and that gain is counted. One that runs out of steps may have up to 50 meV left. The size correction (after Kumagai and Oba) uses a static permittivity of 18 to 79 by axis.", "Only the nearest neighbours are listed, so longer bonds may be left out.", "In our tests on nine oxides of Zn, Cd or main-group metals, DD-RSH-CAM's gap was always wider than the measured one, by 0.7 eV on average. So this gap may be too wide, and levels may lie nearer one edge or both than is given.", "The remaining notes are on the crystal's structure and ground state.", "With spin–orbit coupling a gap in r²SCAN is usually too narrow, so it needn't be nearer the real one than the gap without."], "structure": {"cell": {"a": 5.965, "b": 5.624, "c": 8.436}, "sites": [["Bi", "4a", 0.062, 0.0049, 0], ["In", "4a", 0.0023, 0.5023, 0.2208], ["O", "4a", 0.0457, 0.611, 0.4619], ["O", "4a", 0.1671, 0.163, 0.2254], ["O", "4a", 0.2045, 0.197, 0.6427]], "relaxed_in": "r²SCAN", "starting_structure": "a calculated one from the Materials Project"}, "values": {"host_band_gap_eV": 4.8, "stable_charges": [1, -1], "transition_levels": [{"charges": "+1/-1", "above_valence_band_eV": 2.68, "below_conduction_band_eV": 2.12}]}, "ground_state": {"method": "r²SCAN", "program": "our DFT code", "energy_above_hull_meV_per_atom": 29, "magnetic_order": "none"}, "notes_on_the_results": {"notes": ["VASP then ran DD-RSH-CAM on three of the defect's structures and on the perfect cell, with the atoms held. Those are the states that were stable in r²SCAN or might become so, and the hybrid hasn't tested any other charge. The valence-band top is the perfect cell's highest level, moved by r²SCAN's step from its k-point to the true top, and the gap of 4.8 eV is DD-RSH-CAM's by our DFT code. These values leave out spin–orbit coupling, which narrows the ground state's gap by 0.41 eV. DD-RSH-CAM's share of exact exchange falls from 100% at short range to 18% at long range, which is the inverse of the crystal's electronic permittivity, and is half way between at 0.4 Å.", "As the Fermi level rises through the gap, the defect's charge goes from +1 to −1. (+1/−1) lies 2.68 eV above the valence-band top and 2.12 eV below the conduction-band bottom. It takes more than one electron at once (negative U), and there the charge 0 lies 0.16 eV higher.", "Counting from the valence-band top, the study from r²SCAN's energies, in HSE06's gap of 4.2 eV, has (+1/−1) at 2.38 eV. That puts (+1/−1) 1.80 eV below HSE06's conduction-band bottom.", "At a charge of −1, it has 5 O at 2.20 to 2.70 Å, where Bi had 5 O at 2.19 to 2.53 Å. At a charge of +1, it has 6 O at 2.09 to 2.25 Å, where Bi had 5 O at 2.19 to 2.53 Å.", "The remaining notes are on the crystal's structure and ground state.", "Without spin–orbit coupling, a wide gap in r²SCAN of an oxide of Bi is typically within about 10% of the measured edge of absorption."]}, "run_times": {"this_property": ["Our DFT code, r²SCAN DFPT permittivity and Born charges with their ground state (20 atoms, 36 k-points, further k-points of its own for the field's response): 14 s on 16 vCPUs (AMD EPYC).", "Our DFT code, RPA@r²SCAN dielectric matrix at one q-point with its ground state (20 atoms, 2 k-points, 1,181 empty bands, 150 eV screening cutoff): 26 s on 16 vCPUs (AMD EPYC).", "Our DFT code, DD-RSH-CAM single point (20 atoms, 24 k-points): 61 s on 16 vCPUs (AMD EPYC).", "Our DFT code, DD-RSH-CAM's screened stand-in single point with band energies (20 atoms, 24 k-points, bands at 7 k-points): 2.5 min on 16 vCPUs (AMD EPYC).", "Our DFT code, r²SCAN single point (20 atoms, 36 k-points): 16 s on 4 vCPUs (AMD EPYC).", "Our DFT code, HSE06 single point with band energies (20 atoms, 24 k-points, bands at 7 k-points): 2.0 min on 16 vCPUs (AMD EPYC).", "Our DFT code, r²SCAN single point with band energies (20 atoms, 64 k-points, bands at 4 k-points): 19 s on 4 vCPUs (AMD EPYC).", "Our DFT code, r²SCAN DFPT Γ-point phonons, permittivity and Born charges with their ground state (20 atoms, 36 k-points, further k-points of its own for the field's response): 62 s on 16 vCPUs (AMD EPYC).", "pydefect, finite-size charge corrections, 8 runs: 2 to 3 s each on 4 vCPUs (AMD EPYC), summing to 17 s.", "Its runs, timed or not, include those on the perfect crystal, and the semilocal search for the defect's structures."]}}